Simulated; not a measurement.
{"formula": "HfFeCoSi2", "space_group": "I-4m2", "property": "Bader charges", "method": {"name": "r²SCAN, with Bader's analysis of the density", "program": "our DFT code", "known_error": "In our tests on over 100 crystals, our DFT code's and VASP's mean charges of an element differed by 0.01 e in the median, and by about 0.3 e at most, in perchlorates, where our DFT code's match a calculation with all the electrons."}, "notes": ["A Bader charge is not an oxidation state: in a salt it's usually smaller, and in an alloy it also counts how the atoms share the space.", "Our own script averages the atoms' charges, and gives any maximum of the density on a bond between two like atoms of a non-metal or metalloid to those atoms.", "Electrons between the atoms, as in an electride, count as an atom's unless the density has a maximum there.", "The values leave out spin–orbit coupling.", "The remaining notes are on the crystal's structure and ground state.", "r²SCAN puts the magnetic metals Cr, Fe and Co too low in energy beside many of their compounds, so one that has been made can seem unstable, most of all where that element is among its competing phases."], "values": {"mean_charges_e": {"Hf": 1.8, "Fe": -0.68, "Co": -0.83, "Si": -0.14}, "mean_basin_volumes_Å3": {"Hf": 13.3, "Fe": 12.9, "Co": 13.1, "Si": 13.4}}, "structure": {"cell": {"a": 3.766, "c": 9.316}, "sites": [["Hf", "2a", 0, 0, 0], ["Fe", "2c", 0, 0.5, 0.25], ["Co", "2d", 0, 0.5, 0.75], ["Si", "4e", 0, 0, 0.374]], "relaxed_in": "r²SCAN", "starting_structure": "a calculated one from the Alexandria database"}, "ground_state": {"method": "r²SCAN", "program": "our DFT code", "energy_above_hull_meV_per_atom": 35, "magnetic_order": "none"}, "run_times": {"this_property": ["Our DFT code, r²SCAN single point with Bader charges (5 atoms, 1,600 k-points): 35 s on 4 vCPUs (AMD EPYC)."]}}